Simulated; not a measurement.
{"formula": "Fr2VCl5", "space_group": "P4/mmm", "property": "altermagnetism and spin splitting", "method": {"name": "r²SCAN+U+rVV10 (U = 1 eV on V)", "program": "dft", "known_error": "Its classing of a given order agreed with a second analysis for all 137 antiferromagnets in our tests, so it is as sure as the calculated order and structure."}, "notes": ["The values leave out spin–orbit coupling.", "The remaining notes are on the crystal's structure and ground state.", "Nearly all the compounds of Fr from which the hull is built are copies of like elements' compounds, so a missing competing phase is likelier than usual.", "In our tests on five chlorides and bromides, the gap in r²SCAN with a U was up to 1.5 eV too narrow.", "r²SCAN+U+rVV10 can choose the wrong magnetic order, or give one to a crystal that really has none."], "structure": {"cell": {"a": 7.366, "c": 4.987}, "sites": [["Fr", "2e", 0, 0.5, 0.5], ["V", "1a", 0, 0, 0], ["Cl", "1b", 0, 0, 0.5], ["Cl", "4j", 0.2273, 0.2273, 0]], "relaxed_in": "r²SCAN+U+rVV10 (U = 1 eV on V)", "starting_structure": "a guess, made by putting other elements into another crystal's structure, with its cell estimated from like compounds, by learned potentials and a fit to DFT's volumes"}, "values": {"is_altermagnet": false, "largest_spin_moment_within_a_sphere_μB": 1.76}, "ground_state": {"method": "r²SCAN+U+rVV10", "program": "dft", "energy_above_hull_meV_per_atom": 20, "magnetic_order": "antiferromagnetic"}, "notes_on_the_results": {"notes": ["In the calculated order, spins are opposed in all of the V–V pairs at 4.99 Å. The real crystal's pattern can be another.", "It isn't an altermagnet, since a translation takes one spin's atoms to the other's, which makes the two spins' bands the same at every k-point. None of the orders that were searched is one."]}}